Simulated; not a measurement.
{"step": "CH3CHCH2* → CH3CHCH* + H*", "face": "NiAl(100)", "about": "Part of a network of reactions for the thermal atomic layer deposition of NiAl on itself. The slab was cut from the crystal at rev-vdW-DF2's lattice (a = 2.881 Å), and is 8.6 Å thick, with its lowest 57% of atoms held and Al outermost. In rev-vdW-DF2 its surface energy is 26% above that of the lowest face that was tried, (110), at chemical potentials midway between those of the film's equilibria with its two neighbouring solids. In rev-vdW-DF2's tests of this slab with Cl, CO and an adatom, a finer k-mesh than the energies' moved an energy of adsorption by up to 0.02 eV (1.4%), a wider cell (where the site was the same) by 0.007 eV (0.4%), and more held layers by 0.03 eV (1.9%), where the percentages are of those energies' mean size.", "method": "Plane-wave PAW DFT in our DFT code. rev-vdW-DF2 made the structures and vibrations, from starts that learned potentials proposed, and r²SCAN+rVV10, optB88-vdW and RPBE are single points on those structures. optB88-vdW is close kin to rev-vdW-DF2, so their agreement shows little, and RPBE has no dispersion, so it binds large fragments too weakly. A star marks what is adsorbed. Each fragment is alone in its cell on a clean face, where a film that grows is crowded and rough. Energies are electronic, with no zero-point energy unless they say so. The slab is Al48Ni36, with its lowest 48 atoms held, in a cell of 1.00 nm² by 25 Å, with a dipole correction. Its k-mesh is 2×2 shifted for structures and 3×3 shifted for energies, which are extrapolated from a Gaussian smearing of 0.2 eV. Each energy had a search for lower electronic states. rev-vdW-DF2's also tested for a magnet, and the other methods have spin only where it found one. Wavenumbers are with the slab held still, so by the reduced mass the stretch of a bond to one of its atoms is too low, by up to about half where that atom is much the lighter. Reactants and products are each at their lowest found, and apart, from runs that aren't among those timed here. Free molecules and solids were relaxed in rev-vdW-DF2 too, in cells and meshes of their own, and each method has one cutoff for them and the slab. Atoms count as bonded within 1.22 times the sum of their covalent radii plus 0.1 Å, and hollows of different stacking aren't told apart.", "search": "The learned potential PET-MAD began 18 scans and 40 guesses with the bonds half made, and refined the lowest, which it also tried at 24 other places. Another learned potential climbed from 32 copies of the lowest tops. DFT tried 4 of the lowest paths, and a lower one may exist. Moves between sites and conformers are taken to be faster than the step. One calculator jumped between all these structures, which is the likely cause of any warning on its trajectory's energy.", "known_errors": ["Against 15 barriers of small molecules on Ru, Rh, Ir and NiAl, derived from measurements (three are those of functionals that match molecular beams, one of them RPBE), the mean absolute error was 0.41 eV (46% of the mean size) in rev-vdW-DF2, 0.50 (55%) in r²SCAN+rVV10, 0.35 (39%) in optB88-vdW and 0.16 (18%) in RPBE. On average rev-vdW-DF2 put the 7 from the gas 0.56 eV (77%) too low, the 5 splittings on the surface 0.29 eV (31%) too low and the 3 recombinations 0.28 eV (22%) too high. In rev-vdW-DF2, 29 differences between them of over 0.2 eV (0.87 on average) were 58% off, and 86% had the right sign. So rev-vdW-DF2 missed our pass mark (0.2 eV and 25%, with differences under 50% off and 85% right in sign). RPBE met it. Trends between faces are barely tested. No measured case had a halogen, a precursor or a large ligand, or was on Mo or a silicide.", "A random 162 steps were searched again on PET-MAD alone, about three times as hard and from another seed. In rev-vdW-DF2 its top was over 0.1 eV lower (about 14% of a typical barrier) in 24, and that much higher in 11. Only 10 of the lower ones were converged saddles that lead to the products, and those were at most 0.5 eV lower.", "As a test of the program alone, VASP made r²SCAN+rVV10 single points on the same structures for 1099 steps of smaller fragments without spin. Its barriers differed from our DFT code's by a mean 0.004 eV (0.6% of their mean size), and by at most 0.03."], "outcome": "The top is a saddle that was converged on DFT's forces, with a negative curvature along its mode. DFT relaxations from its two sides gave the structures before and after it. Those could stop at 0.05 eV/Å, so either may be a shelf and no true minimum.", "top_above_the_reactants_eV": {"rev-vdW-DF2": 1.22, "r²SCAN+rVV10": 1.26, "optB88-vdW": 1.24, "RPBE": 1.29, "range": "0.07 eV, 6% of their mean size (0.04 eV without RPBE)"}, "top_above_the_free_molecule_eV": {"rev-vdW-DF2": -0.48, "r²SCAN+rVV10": -0.55, "optB88-vdW": -0.53, "RPBE": 0.3, "range": "0.85 eV, 183% of their mean size (0.07 eV without RPBE)", "signs": "differ, but only by RPBE's"}, "reaction_energy_eV": {"rev-vdW-DF2": 0.11, "r²SCAN+rVV10": 0.1, "optB88-vdW": 0.06, "RPBE": 0.25, "range": "0.19 eV, 146% of their mean size (0.05 eV without RPBE)", "signs": "agree"}, "rates": {"about": "By transition-state theory, at kT/h over the highest in free energy of the top and the two sides, with no tunnelling, diffusion or count of equivalent paths. Where two fragments meet, a constant is per site, and is to be multiplied by both coverages. The adsorbate's atoms vibrate harmonically on a rigid slab, with imaginary modes and those under 50 cm⁻¹ raised to that, which understates the entropy of what is loosely bound.", "°C": [200, 300, 400], "forward": {"rev-vdW-DF2_zero_point_change_to_the_top_eV": -0.18, "rev-vdW-DF2_prefactor_over_the_top_at_300_°C_per_s": "1.1e+13", "log10_rate_constant_per_s": {"rev-vdW-DF2": [1.9, 3.9, 5.3], "r²SCAN+rVV10": [1.5, 3.6, 5.1], "optB88-vdW": [1.7, 3.8, 5.2], "RPBE": [1.1, 3.3, 4.8], "range": [0.8, 0.6, 0.5], "range_without_RPBE": [0.4, 0.3, 0.2]}}, "backward": {"rev-vdW-DF2_zero_point_change_to_the_top_eV": -0.03, "rev-vdW-DF2_prefactor_over_the_top_at_300_°C_per_s": "2.9e+13", "log10_rate_constant_per_s": {"rev-vdW-DF2": [1.8, 3.9, 5.4], "r²SCAN+rVV10": [1.4, 3.6, 5.1], "optB88-vdW": [1.2, 3.4, 5.0], "RPBE": [2.6, 4.6, 6.0], "range": [1.4, 1.2, 1.0], "range_without_RPBE": [0.6, 0.5, 0.4]}}, "from_the_gas": {"about": "Of an ideal gas that is trapped at every collision, and then either leaves or takes this step, on 15 sites a nm².", "collisions_per_site_and_s_at_10_Pa": [12000.0, 11000.0, 10000.0], "log10_chance_per_collision": {"rev-vdW-DF2": [0.0, 0.0, -0.1], "r²SCAN+rVV10": [0.0, 0.0, 0.0], "optB88-vdW": [0.0, 0.0, -0.1], "RPBE": [-6.1, -5.7, -5.4], "range": [6.1, 5.7, 5.4], "range_without_RPBE": [0.0, 0.0, 0.1]}}}, "in_rev-vdW-DF2": {"apart": {"CH3CHCH2*": "C to 1 Al (×2)", "CH3CHCH*": "C to 2 Al; C to 1 Al", "H*": "H to 1 Al"}, "along_the_path": {"before": {"eV_against_the_top_on_the_structures_mesh": -1.23, "parting_C1–H3_Å": 1.11, "bonded": "C to 1 Al (×2)"}, "top": {"eV_against_the_top_on_the_structures_mesh": 0.0, "parting_C1–H3_Å": 1.85, "bonded": "C to 1 Al (×2); H to 1 Al"}, "after": {"eV_against_the_top_on_the_structures_mesh": -0.7, "parting_C1–H3_Å": 3.02, "bonded": "C to 2 Al; H to 1 Al; C to 1 Al"}}, "at_the_top": {"bonds_to_the_slab_Å": {"C1–Al(s)": [2.01], "H3–Al(s)": [1.69], "C4–Al(s)": [2.18]}, "own_bonds_Å": {"C1–H2": 1.1, "C1–C4": 1.42, "C4–H5": 1.12, "C4–C6": 1.51, "C6–H7": 1.1, "C6–H8": 1.1, "C6–H9": 1.1}, "bader_charge_e": -1.59, "bader_charges_e": {"C1": -0.62, "H2": 0.04, "H3": -0.57, "C4": -0.47, "H5": 0.01, "C6": 0.03, "H7": -0.01, "H8": -0.0, "H9": 0.0}, "work_function_eV": {"clean": 4.22, "with_it": 4.02}, "largest_move_of_a_slab_atom_Å": 0.16, "wavenumbers_cm-1": "738i 84 124 148 210 223 298 356 562 604 655 826 928 986 1003 1114 1151 1328 1355 1428 1436 1482 2738 2920 2973 2997 2998", "structure_Å": "C1 0.00 0.00 1.91; H2 0.26 -0.64 2.76; H3 -0.92 -1.57 1.55; C4 -0.97 1.02 2.10; H5 -0.51 2.01 1.86; C6 -1.89 1.04 3.30; H7 -2.52 1.94 3.31; H8 -2.56 0.17 3.29; H9 -1.32 1.02 4.25; Al(s) 0.81 -0.03 0.08; Al(s) -0.88 -2.33 0.04; Al(s) -1.67 1.46 0.09"}}, "notes": ["No barrier was sought between the gas and its adsorbed state."], "run_times": ["a search for a fragment's poses with the learned potential PET-MAD (93 atoms): 333 s on 16 vCPUs (AMD EPYC).", "a search for a step's saddles with the learned potential PET-MAD (93 atoms): 1,006 s on 16 vCPUs (AMD EPYC).", "rev-vdW-DF2 search for a saddle and its ends in our DFT code, with the learned potential PET-MAD choosing the steps, 2 runs (93 atoms): 327 to 714 s each on 16 vCPUs (AMD EPYC, Intel Xeon).", "rev-vdW-DF2 relaxation of a slab in our DFT code (84 atoms): 53 s on 16 vCPUs (Intel Xeon).", "rev-vdW-DF2 single point on a slab in our DFT code, with a search for lower electronic states, 3 runs (84 to 93 atoms): 25 to 516 s each on 16 vCPUs (AMD EPYC, Intel Xeon).", "r²SCAN+rVV10 single point on a slab in our DFT code, with a search for lower electronic states, 2 runs (84 to 93 atoms): 126 to 214 s each on 16 vCPUs (Intel Xeon).", "optB88-vdW single point on a slab in our DFT code, with a search for lower electronic states, 2 runs (84 to 93 atoms): 37 to 43 s each on 16 vCPUs (AMD EPYC).", "RPBE single point on a slab in our DFT code, with a search for lower electronic states, 2 runs (84 to 93 atoms): 46 to 58 s each on 16 vCPUs (AMD EPYC, Intel Xeon).", "searches for saddles and their ends with a learned potential, and not DFT (93 atoms): 24 s on one shared H100.", "rev-vdW-DF2 force constants of an adsorbate by finite differences in our DFT code, 2 runs (93 atoms): 552 to 590 s each on 16 vCPUs (Intel Xeon)."]}